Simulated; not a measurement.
{"formula": "Sc2Ge2O7", "space_group": "C2/m", "property": "infrared spectrum", "method": {"name": "r²SCAN, from the harmonic vibrations at Γ and the Born charges", "program": "dft", "known_error": "In our tests of r²SCAN on 200 measured infrared and Raman lines of 41 crystals, half of the frequencies were within 1.6% and nine in ten within 7%, soft ones worst, but no intensity was compared with a measurement."}, "notes": ["By symmetry, the optical modes are 8Ag + 7Bg, seen in Raman spectra alone; and 6Au + 9Bu, seen in infrared spectra alone.", "The lines are at their harmonic, transverse frequencies. Stability away from Γ wasn't calculated. Only some are described one by one, mostly the strongest. Intensities are areas, averaged over directions and for a mole of the formula as it's written. A relative one has the largest as 100. Brackets give the direction of the field that is absorbed. Only the main shares of the kinetic energy are given. A line with no motion named may still stretch bonds.", "The remaining notes are on the crystal's structure and ground state.", "The gap in r²SCAN is typically 20 to 30% too narrow, by our tests."], "caution": "Some of these results are doubtful; see the notes after them.", "structure": {"cell": {"a": 6.567, "b": 8.7, "c": 4.921, "beta": 102.69}, "sites": [["Sc", "4g", 0, 0.3094, 0], ["Ge", "4i", 0.2368, 0, 0.4037], ["O", "2c", 0, 0, 0.5], ["O", "4i", 0.4128, 0, 0.7295], ["O", "8j", 0.2382, 0.1669, 0.2045]], "relaxed_in": "r²SCAN", "starting_structure": "a calculated one from the Open Quantum Materials Database"}, "values": {"infrared_active_lines": 15, "strongest_line_cm-1": 705, "its_intensity_km_per_mol": 1880, "total_intensity_km_per_mol": 9589, "highest_polar_longitudinal_frequency_cm-1": 1078, "lines": [{"frequency_cm-1": 32, "symmetry": "Au (∥ b)", "relative_intensity": 3, "raman_active": false, "kinetic_energy": "O 94%", "motion": "bends Ge₂O₇ groups"}, {"frequency_cm-1": 261, "symmetry": "Bu (⊥ b)", "relative_intensity": 49, "raman_active": false, "kinetic_energy": "O 75%, Sc 16%", "motion": "bends Ge₂O₇ groups"}, {"frequency_cm-1": 302, "symmetry": "Bu (⊥ b)", "relative_intensity": 45, "raman_active": false, "kinetic_energy": "O 63%, Sc 31%", "motion": "bends Ge₂O₇ groups"}, {"frequency_cm-1": 373, "symmetry": "Au (∥ b)", "relative_intensity": 68, "raman_active": false, "kinetic_energy": "O 85%", "motion": "bends Ge₂O₇ groups"}, {"frequency_cm-1": 380, "symmetry": "Bu (⊥ b)", "relative_intensity": 7, "raman_active": false, "kinetic_energy": "Sc 53%, Ge 25%, O 23%"}, {"frequency_cm-1": 433, "symmetry": "Bu (⊥ b)", "relative_intensity": 90, "raman_active": false, "kinetic_energy": "O 82%", "motion": "bends Ge₂O₇ groups"}, {"frequency_cm-1": 550, "symmetry": "Au (∥ b)", "relative_intensity": 15, "raman_active": false, "kinetic_energy": "O 95%", "motion": "bends Ge₂O₇ groups"}, {"frequency_cm-1": 705, "symmetry": "Bu (⊥ b)", "relative_intensity": 100, "raman_active": false, "kinetic_energy": "O 82%, Ge 18%", "motion": "stretches Ge–O antisymmetrically"}, {"frequency_cm-1": 731, "symmetry": "Au (∥ b)", "relative_intensity": 68, "raman_active": false, "kinetic_energy": "O 87%", "motion": "stretches Ge–O antisymmetrically"}, {"frequency_cm-1": 1032, "symmetry": "Bu (⊥ b)", "relative_intensity": 37, "raman_active": false, "kinetic_energy": "O 95%", "motion": "stretches Ge–O antisymmetrically"}], "all_absorbing_lines_cm-1": [32, 32, 180, 228, 261, 302, 326, 373, 380, 433, 550, 705, 731, 747, 1032], "their_relative_intensities": [3, 5, 7, 3, 49, 45, 6, 68, 7, 90, 15, 100, 68, 7, 37]}, "ground_state": {"method": "r²SCAN", "program": "dft", "energy_above_hull_meV_per_atom": 10, "magnetic_order": "none"}, "notes_on_the_results": {"notes": ["The second strongest line, at 433 cm⁻¹, is 90% as strong as the strongest, so a small error could make them change places.", "The Born charges, as means over directions and each element's atoms, are 3.75 for Sc, 3.75 for Ge and −2.14 for O.", "The polar mode at 32 cm⁻¹ is so soft that a small error in the forces would move it far.", "The remaining notes are on the crystal's structure and ground state.", "The crystal lies 10 meV per atom above another structure of this formula, one from the Materials Project in space group Fd-3m."]}, "run_times": {"this_property": ["r²SCAN DFPT Γ-point phonons, permittivity and Born charges with their ground state (11 atoms, 80 k-points, 128-point k-mesh for the field's response in a reduced basis): 3.3 min on 16 vCPUs (AMD EPYC)."]}}